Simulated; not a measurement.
{"formula": "Na3Y2UTe6", "space_group": "C2/m", "property": "altermagnetism and spin splitting", "method": {"name": "r²SCAN+rVV10", "program": "dft", "known_error": "Its classing of a given order agreed with a second analysis for all 137 antiferromagnets in our tests, so it is as sure as the calculated order and structure."}, "notes": ["These values belong to the calculated collinear order, which may well not be the real one, and another order would have others.", "The values leave out spin–orbit coupling.", "The remaining notes are on the crystal's structure and ground state.", "A partly filled 5f shell has several states in r²SCAN, and a calculation can end in one that is up to 0.1 eV per atom above the lowest, with another gap and another ranking of the magnetic orders.", "The moments on uranium are the spins alone, without the orbital moment, which opposes the spin and is usually as large or larger. The real moments on uranium, and their order, may be quite different, or they may vanish.", "With spin–orbit coupling a gap in r²SCAN+rVV10 is usually too narrow, so it needn't be nearer the real one than the gap without.", "r²SCAN+rVV10 can choose the wrong magnetic order, or give one to a crystal that really has none."], "caution": "The crystal's structure or ground state is in some doubt; see the notes after the results.", "values": {"is_altermagnet": false, "largest_spin_moment_within_a_sphere_μB": 2.8}, "structure": {"cell": {"a": 7.693, "b": 13.327, "c": 7.862, "beta": 109.05}, "sites": [["Na", "2a", 0, 0, 0], ["Na", "4g", 0, 0.3353, 0], ["Y", "4h", 0, 0.167, 0.5], ["U", "2d", 0, 0.5, 0.5], ["Te", "4i", 0.2387, 0, 0.7381], ["Te", "8j", 0.2498, 0.3298, 0.7383]], "relaxed_in": "r²SCAN+rVV10", "starting_structure": "a calculated one from the Alexandria database"}, "ground_state": {"method": "r²SCAN+rVV10", "program": "dft", "energy_above_hull_meV_per_atom": 2, "magnetic_order": "antiferromagnetic"}, "notes_on_the_results": {"notes": ["In the calculated order, spins are opposed in 2/3 of the U–U pairs at 7.69 Å and in all at 7.86 Å. The real crystal's pattern can be another.", "It isn't an altermagnet, since a translation takes one spin's atoms to the other's, which makes the two spins' bands the same at every k-point. None of the orders that were searched is one.", "The remaining notes are on the crystal's structure and ground state.", "The ground state's band edges weren't searched for again with spin–orbit coupling, so its gap with that may be too wide.", "In r²SCAN+rVV10, a gap as narrow as this crystal's is often half the real one, or less."]}}